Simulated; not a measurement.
{"formula": "Rb2MnH5", "space_group": "P4/mmm", "property": "magnetic ground state among collinear orders", "method": {"name": "r²SCAN", "program": "dft", "known_error": "On insulators without a U in our tests, it told rightly whether a magnet has a net moment or is an antiferromagnet in 124 of 135, missed measured ordered moments by 0.4 μB on average, and gave an order to 9 of 22 that really have none. Its competing phases and elements may have used any of our builds. Put on one zero, their energies agreed within 0.13 meV per atom in nine of ten, but about one magnetic run in fifty ended in another state."}, "notes": ["The moments are spins alone, and a site's is that within a sphere whose radius is about 0.4 of its atom's shortest bond.", "A label such as H2 counts that element's sites, in the structure's order."], "caution": "Some of these results are doubtful; see the notes after them.", "values": {"magnetic_order": "antiferromagnetic", "kind_of_order_is_decided_in_this_method": true, "net_moment_μB_per_formula_unit": 0.0, "site_moments_μB": {"Mn": [2.87, -2.87], "H2": [0.04, -0.04]}, "list_of_orders": [{"order": "the ground state's order (spins opposed in all of the Mn–Mn pairs at 3.87 Å and none at 6.16 Å)", "energy_meV_per_magnetic_atom": -52}, {"order": "spins opposed in all of the Mn–Mn pairs at 3.87 Å and 1/4 at 6.16 Å", "energy_meV_per_magnetic_atom": -52}, {"order": "spins opposed in all of the Mn–Mn pairs at 3.87 Å and all at 6.16 Å", "energy_meV_per_magnetic_atom": -52}, {"order": "spins opposed in all of the Mn–Mn pairs at 3.87 Å and 3/4 at 6.16 Å", "energy_meV_per_magnetic_atom": -52}, {"order": "parallel spins", "energy_meV_per_magnetic_atom": 0}]}, "structure": {"cell": {"a": 6.038, "c": 4.01}, "sites": [["Rb", "2e", 0, 0.5, 0.5], ["Mn", "1a", 0, 0, 0], ["H", "1b", 0, 0, 0.5], ["H", "4j", 0.1987, 0.1987, 0]], "relaxed_in": "r²SCAN", "starting_structure": "a calculated one, made by putting other elements into a structure from the Materials Project or the Crystallography Open Database and relaxing it with the learned potential PET-OMat"}, "ground_state": {"method": "r²SCAN", "program": "dft", "energy_above_hull_meV_per_atom": 16}, "notes_on_the_results": {"notes": ["By their coarse meshes of k-points, the list's energies can be several meV off.", "Spins are opposed in all of the Mn–Mn pairs at 4.01 Å. The spins form alternating (001) layers, 4.0 Å apart.", "This is the lowest state found from eight collinear starts. The list's distances and energies, per Mn, are from rougher runs with fewer k-points, on the structure relaxed from parallel spins. With the two compared states relaxed and with the full k-points, this state lies 83 meV per Mn below parallel spins. The list leaves out further states, from −52 up. In the list, the state at 0 is a metal.", "Without a U, the gap in r²SCAN of a compound with moments on an open d shell can be several times too narrow."]}}